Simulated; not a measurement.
{"formula": "BiSF", "space_group": "Pnma", "property": "Seebeck coefficient against doping and temperature", "of": {"carriers": "electrons"}, "method": {"name": "Boltzmann equation at a constant relaxation time, on HSE06's bands with spin–orbit coupling, as our own script fitted them to its levels and r²SCAN's", "program": "The DFT code and BoltzTraP2 26.3.1", "known_error": "In our only tests with gaps over 1 eV in r²SCAN, on three oxides and TiCoSb, whose gaps reach 2.2 eV, it fell short of all 14 measured coefficients, typically by a third. Our checks add no k-points between the lines that a note describes, so a value can occasionally be off by several times what they show, above all where many bands cross near an edge, as in a supercell."}, "notes": ["Each mass is that of one parabolic band with as many electrons and the same conductivity or Seebeck coefficient.", "The values without an axis are for grains of all orientations side by side.", "While one sign of carrier conducts, the coefficient depends on how the relaxation time changes with energy, and not on its length. The second set of values has scattering in proportion to the density of states, which in doped crystals missed measurements by more, nearly always falling short, and sometimes had the wrong sign.", "The highest power factor is sought among the dopings of 10¹⁷ to 10²¹ per cm³ that give the coefficient the carriers' own sign, and leave the Fermi level within 0.5 eV of the gap.", "Doping only moves the Fermi level in the static crystal's bands, which is crude at 10²¹ per cm³. Phonon drag and polarons are left out, and whether the crystal can be so doped or so heated isn't calculated.", "The remaining notes are on the crystal's structure and ground state.", "Without spin–orbit coupling, the gap in r²SCAN+rVV10 of a compound of Pb, Bi or Po can be far wider than the real one, as it is in PbTe and Bi₂Te₃.", "With spin–orbit coupling a gap in r²SCAN+rVV10 is usually too narrow, so it needn't be nearer the real one than the gap without."], "values": {"net_doping_per_cm3": [1e+18, 1e+19, 1e+20, 1e+21], "seebeck_coefficient_microvolt_per_K": {"300 K": [-568, -371, -182, -38], "600 K": [-644, -446, -250, -79], "900 K": [-690, -492, -295, -116]}, "seebeck_coefficient_with_scattering_by_density_of_states_microvolt_per_K": {"300 K": [-520, -324, -148, -25], "600 K": [-609, -412, -219, -46], "900 K": [-652, -454, -257, -71]}, "seebeck_coefficient_by_axis_microvolt_per_K": {"a": {"300 K": [-558, -361, -170, -29], "600 K": [-629, -431, -235, -78], "900 K": [-681, -483, -287, -124]}, "b": {"300 K": [-571, -374, -186, -39], "600 K": [-648, -450, -254, -74], "900 K": [-688, -489, -292, -104]}, "c": {"300 K": [-578, -380, -188, -48], "600 K": [-657, -459, -264, -108], "900 K": [-719, -521, -326, -160]}}, "conductivity_over_relaxation_time_1e18_per_ohm_m_s": {"300 K": [0.039, 0.39, 3.8, 29], "600 K": [0.035, 0.34, 3.4, 27], "900 K": [0.031, 0.31, 3.0, 25]}, "conductivity_over_relaxation_time_by_axis_1e18_per_ohm_m_s": {"a": {"300 K": [0.034, 0.34, 3.2, 18], "600 K": [0.027, 0.27, 2.6, 18], "900 K": [0.023, 0.23, 2.2, 17]}, "b": {"300 K": [0.071, 0.71, 6.9, 59], "600 K": [0.065, 0.65, 6.4, 54], "900 K": [0.058, 0.58, 5.7, 47]}, "c": {"300 K": [0.012, 0.12, 1.2, 10], "600 K": [0.011, 0.11, 1.1, 10], "900 K": [0.011, 0.11, 1.1, 11]}}, "fermi_level_above_the_conduction_band_bottom_eV": {"300 K": [-0.11, -0.04, 0.03, 0.2], "600 K": [-0.27, -0.15, -0.02, 0.19], "900 K": [-0.45, -0.27, -0.09, 0.16]}, "conductivity_mass_in_electron_masses": {"300 K": [0.72, 0.72, 0.75, 0.98], "600 K": [0.82, 0.82, 0.84, 1.0], "900 K": [0.92, 0.92, 0.94, 1.1]}, "seebeck_mass_in_electron_masses": {"300 K": [1.8, 1.8, 1.8, 1.3], "600 K": [1.6, 1.6, 1.6, 1.4], "900 K": [1.5, 1.5, 1.5, 1.4]}, "highest_power_factor_over_relaxation_time_1e10_W_per_m_K2_s": {"300 K": 13, "600 K": 25, "900 K": 37}, "doping_at_that_power_factor_per_cm3": {"300 K": 1e+20, "600 K": 3e+20, "900 K": 5e+20}, "seebeck_coefficient_at_that_power_factor_microvolt_per_K": {"300 K": -158, "600 K": -169, "900 K": -167}, "gap_of_these_bands_eV": 2.18}, "structure": {"cell": {"a": 6.697, "b": 3.915, "c": 8.539}, "sites": [["Bi", "4c", 0.244, 0.25, 0.0888], ["S", "4c", 0.0314, 0.25, 0.8259], ["F", "4c", 0.1333, 0.25, 0.4541]], "relaxed_in": "r²SCAN+rVV10", "starting_structure": "a calculated one from the Alexandria database"}, "ground_state": {"method": "r²SCAN+rVV10", "program": "dft", "energy_above_hull_meV_per_atom": 3, "magnetic_order": "none"}, "notes_on_the_results": {"notes": ["The bands are r²SCAN's, corrected by a fit to HSE06's own levels at 42 k-points. Near the edges the fit misses a point that is left out of it by about 3 meV, on average.", "The bands have a gap of 2.18 eV, against a gap of 1.76 eV in r²SCAN with spin–orbit coupling.", "Within 0.3 eV of their bottom, the conduction bands have minima at a point near k = (0.32, 0, 0) (2 valleys) and at a point near k = (0, 0.38, 0.5) (2 valleys, 0.27 eV higher). Here k is in the reciprocal axes of the conventional cell. Valleys with a barrier of under 15 meV between them count as one. Where two bands cross, the interpolation can make the crossing look like a valley.", "The sums count the calculated bands' states within 1.2 eV of the band edges, with BoltzTraP2's limit on the Fermi function's argument (fd._FD_XMAX) set to 60. For the second set, our script finds the mean squared velocity at each energy in bins of 0.005 meV, on up to eight randomly shifted k-meshes.", "BoltzTraP2 interpolated the bands from 1,167 k-points that symmetry leaves distinct, and misses further points near the edges by about 1 meV. The crystal's lattice planes lie up to 8.5 Å apart, so each k-point near a band edge was put on a line of 12 across the zone, at right angles to those planes. As a check, the sums were repeated with lines of half as many, and with a Fourier series that is smoother from one line to the next, each time with other random shifts. That changes the given tables of Seebeck coefficients and conductivities by 2% or less, with a coefficient's size taken as at least 86 μV/K and at most 500."]}, "run_times": {"this_property": ["r²SCAN single point, 2 runs (12 atoms): 11 s (54 k-points) and 13 s (168 k-points) on 4 vCPUs (AMD EPYC).", "r²SCAN single point with band energies (12 atoms, 54 k-points, bands at 86 k-points): 9 s on 16 vCPUs (AMD EPYC).", "r²SCAN single point with band energies, 2 runs (12 atoms, 54 k-points): 7 s (bands at 10 k-points) and 16 s (bands at 44 k-points) on 4 vCPUs (AMD EPYC).", "r²SCAN+SOC single point with band energies, 10 runs (12 atoms, 54 k-points): from 10 s (bands at 12 k-points) to 60 s (bands at 99 k-points) on 16 vCPUs (Intel Xeon), summing to 5.0 min.", "Gaussian-process model of a hybrid's correction to the bands, 3 runs: 2 s each on 4 vCPUs (AMD EPYC), summing to 6 s.", "HSE06+SOC single point with band energies, 2 runs (12 atoms, 30 k-points, light settings): 3.4 min (bands at 12 k-points) and 4.4 min (bands at 18 k-points) on 16 vCPUs (Intel Xeon).", "r²SCAN+SOC single point with band energies, 6 runs (12 atoms, 54 k-points): from 32 s (bands at 114 k-points) to 41 s (bands at 115 k-points) on 16 vCPUs (Intel Xeon), summing to 3.6 min.", "BoltzTraP2, band interpolation and Boltzmann transport, 3 runs (12 atoms, 9 bands): from 27 s to 47 s (both of those: 1,167 irreducible k-points) on 4 vCPUs (AMD EPYC), summing to 2.0 min.", "BoltzTraP2, band interpolation and search for valleys (12 atoms, 9 bands, 486 irreducible k-points): 16 s on 4 vCPUs (AMD EPYC).", "Together these used 4.6 vCPU-hours."]}}